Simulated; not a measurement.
{"formula": "Pb0.629Ge0.371Te", "space_group": "Fm-3m", "property": "random alloy", "of": {"alloy": "Pb1-xGexTe", "x": 0.371}, "method": {"name": "r²SCAN+rVV10 on a special quasirandom cell of 70 atoms, at 0 K and without the entropy of mixing; the gap is HSE06's without spin–orbit coupling, self-consistent on one k-point, plus what a dense mesh adds in the end members, and with degenerate band edges averaged", "program": "The DFT code, and icet 4.0 for the arrangement", "known_error": "We have no test on such alloys, and in our tests on seven alloys with a gap and no moments, whose interaction parameters were between 0 and 0.25 eV, those lay 0.03 eV from measured or fitted values on average, usually above."}, "notes": ["The distances are means over each shared site's 6 nearest atoms in the structure that is given, and leave out any bond that the cell has formed since.", "The formation energy is relative to fcc Pb, diamond Ge and trigonal Te.", "Our list of phases has no other structure of this formula, so none was compared."], "caution": "Some of these results are doubtful; see the notes after them.", "structure": {"cell": {"a": 6.35}, "sites": [[{"Pb": 0.629, "Ge": 0.371}, "4a", 0, 0, 0], ["Te", "4b", 0.5, 0.5, 0.5]], "relaxed_in": "r²SCAN+rVV10", "starting_structure": "one between the relaxed PbTe and GeTe, both begun in the structure of PbTe, which is a measured one from the Crystallography Open Database"}, "values": {"band_gap_eV": null, "end_members_gaps_in_this_structure_eV": {"PbTe": 1.15, "GeTe": 0.42}, "mixing_energy_meV_per_atom": 21.4, "interaction_parameter_eV_per_shared_site": 0.183, "formation_energy_eV_per_atom": -0.294, "density_g_per_cm3": 7.39, "volume_Å3_per_atom": 31.99, "volume_above_vegards_law_percent": 3.0, "mean_lengths_of_the_given_structures_bonds_Å": {"Pb–Te": 3.24, "Ge–Te": 3.1}}, "ground_state": {"method": "r²SCAN+rVV10", "program": "dft", "energy_above_hull_meV_per_atom": 40}, "notes_on_the_results": {"notes": ["The cell didn't keep the structure that is given, since the atoms of one kind of site moved 0.13 Å together, so its values are those of a distorted form.", "Its gap in HSE06 has no value. Taken as they stand, this cell's levels give 1.25 eV, but that is 0.4 eV above the line between the end members' gaps, which may come from a distortion that they weren't free to make, or from so small a cell's lack of the clusters that would narrow it.", "By a learned potential, GeTe would distort in this structure and gain 23 meV per atom. Its energy and volume leave that out, while the alloy's cell was free to distort, so the mixing energy may be too low, and the departure from Vegard's law may be the distortion's.", "Among measured and predicted phases the hull is of PbTe (Fm-3m) and GeTe (R-3m), and lies 19 meV per atom below the end members in this structure, from which the mixing energy is taken.", "The structure is the supercell's average, in PbTe's symmetry, and the atoms lie up to 0.40 Å from its sites. A learned potential took the relaxation's first steps, and DFT finished it."]}, "run_times": {"this_property": ["r²SCAN+rVV10 single point, 7 runs (2 atoms): from 1 s (9×9×9 k-mesh) to 11 s (6×6×6 k-mesh, spin-polarised) on 4 vCPUs, summing to 41 s.", "r²SCAN+rVV10 relaxation, 2 runs (2 atoms): 10 s (5×5×5 k-mesh, 5 steps) and 10 s (7×7×7 k-mesh, 4 steps) on 4 vCPUs (Intel Xeon).", "r²SCAN+rVV10 relaxation (70 atoms, 2×2×2 k-mesh, 9 steps): 60 min on 16 vCPUs (AMD EPYC).", "r²SCAN+rVV10 single point with band energies, 10 runs (2 atoms): from 1 s (432 k-points, bands at 4 k-points) to 8 s (5×5×5 k-mesh, bands at 13 k-points) on 4 vCPUs, summing to 31 s.", "r²SCAN+rVV10 single point with band energies (70 atoms, 1 k-point, bands at 16 k-points): 8.2 min on 16 vCPUs (AMD EPYC).", "r²SCAN+rVV10+SOC single point with band energies, 4 runs (2 atoms): from 8 s (35 k-points, bands at 5 k-points) to 38 s (5×5×5 k-mesh, with a search for the band edges) on 4 vCPUs (Intel Xeon), summing to 72 s.", "r²SCAN+rVV10+SOC single point with band energies (70 atoms, 1 k-point, bands at 1 k-point): 29 min on 16 vCPUs (AMD EPYC).", "The learned potential PET-MAD, first guess at the structure, which DFT may not use (2 atoms): 9 s on 4 vCPUs (Intel Xeon).", "The learned potential PET-MAD, relaxations of the shaken end members, with the choice of their supercell (70 atoms): 26 s on 4 vCPUs (AMD EPYC).", "HSE06 single point with band energies, 4 runs (2 atoms, bands at 5 k-points): from 9 s (35 k-points) to 15 s (7×7×7 k-mesh) on 16 vCPUs, summing to 50 s.", "icet and the learned potential PET-MAD, search for a special quasirandom structure, and its relaxation to start DFT from (70 atoms): 92 s on 4 vCPUs (AMD EPYC).", "HSE06 single point with unfolded bands (70 atoms, 1 k-point, bands at 2 k-points): 12 min on 32 vCPUs (AMD EPYC).", "Together these used 33 vCPU-hours.", "Of these, the runs added for a random alloy's supercell used 33 vCPU-hours.", "Its runs, timed or not, include those on its pure end members."]}}